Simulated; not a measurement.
{"formula": "MnFe2Cl8", "space_group": "C2/m", "property": "magnetic ordering temperature, exchange couplings and magnons", "method": {"name": "r²SCAN+U+rVV10 (U = 1.7 eV on Mn and 2.5 eV on Fe) fit to collinear orders' energies, with a classical Monte Carlo", "program": "The DFT code and UppASD 6.0.2", "known_error": "On oxides and fluorides with a U it was mostly too low, and came within a quarter of the measured ordering temperature for 7 of 9 in our first test but only 1 of 11 in a second, where it gave 0.1 to 2 times the measured one, and it was far too high for a ferromagnetic iodide."}, "notes": ["The couplings are from the energies of collinear orders, with the relaxed crystal held. 22 runs were made, in cells of up to 22 atoms. The k-meshes have 16 to 30 points.", "The magnons are from linear spin-wave theory without anisotropy.", "The Curie–Weiss temperature is much rougher than an ordering temperature, and can have the wrong sign where couplings compete.", "A coupling's neighbours are the number of such pairs that an atom of its first site has, on average.", "With the same couplings, quantum spins S would have mean-field and Curie–Weiss temperatures (S + 1)/S times as large as these classical ones.", "With a U the couplings and magnons may still be too strong. Classical spins order too low, which can hide that in the temperature.", "The remaining notes are on the crystal's structure and ground state.", "In our tests on five chlorides and bromides, the gap in r²SCAN with a U was up to 1.5 eV too narrow.", "r²SCAN+U+rVV10 can choose the wrong magnetic order, or give one to a crystal that really has none."], "caution": "The crystal's structure or ground state is in some doubt; see the notes after the results.", "values": {"neel_temperature_K": 100, "mean_field_temperature_K": 222, "curie_weiss_temperature_K": -230, "model_keeps_the_order": true, "magnon_bandwidth_meV": 30, "fastest_magnon_speed_km_per_s": 8.6, "slowest_magnon_speed_km_per_s": 2.9, "mean_spins_with_what_they_induce_μB": {"Mn": 5.0, "Fe": 5.0}, "chief_couplings": [{"pair": "Mn–Fe", "distance_Å": 3.28, "neighbours": 2, "spins": "opposed", "J_meV": -16.8}, {"pair": "Mn–Fe", "distance_Å": 4.25, "neighbours": 2, "spins": "opposed", "J_meV": -21.7}, {"pair": "Mn–Fe", "distance_Å": 5.87, "neighbours": 4, "spins": "parallel", "J_meV": 0.04}, {"pair": "Mn–Fe", "distance_Å": 6.84, "neighbours": 4, "spins": "parallel", "J_meV": -0.15}, {"pair": "Fe–Fe", "distance_Å": 4.46, "neighbours": 2, "spins": "opposed", "J_meV": -0.5}, {"pair": "Fe–Fe", "distance_Å": 4.64, "neighbours": 1, "spins": "parallel", "J_meV": -1.7}, {"pair": "Fe–Fe", "distance_Å": 6.02, "neighbours": 2, "spins": "parallel", "J_meV": 0.38}, {"pair": "Fe–Fe", "distance_Å": 6.03, "neighbours": 2, "spins": "opposed", "J_meV": -2.2}, {"pair": "Fe–Fe", "distance_Å": 6.56, "neighbours": 1, "spins": "parallel", "J_meV": -1.5}, {"pair": "Fe–Fe", "distance_Å": 7.35, "neighbours": 4, "spins": "opposed", "J_meV": -0.9}, {"pair": "Fe–Fe", "distance_Å": 7.42, "neighbours": 2, "spins": "parallel", "J_meV": -0.16}]}, "structure": {"cell": {"a": 12.679, "b": 7.42, "c": 6.017, "beta": 93.77}, "sites": [["Mn", "2a", 0, 0, 0], ["Fe", "4i", 0.1768, 0, 0.6258], ["Cl", "4i", 0.1677, 0, 0.2545], ["Cl", "4i", 0.3408, 0, 0.7394], ["Cl", "8j", 0.0864, 0.231, 0.7609]], "relaxed_in": "r²SCAN+U+rVV10 (U = 1.7 eV on Mn and 2.5 eV on Fe)", "starting_structure": "a calculated one from the Alexandria database"}, "ground_state": {"method": "r²SCAN+U+rVV10", "program": "dft", "energy_above_hull_meV_per_atom": 52, "magnetic_order": "antiferromagnetic"}, "notes_on_the_results": {"notes": ["They are fitted to E = −Σ J e·e over pairs of unit vectors, so a positive J favours parallel spins. There are 14 couplings, out to 7.4 Å, which take in those of longer bonds. Of the couplings, 3 are too small to tell from none, and taken as none. The fit misses the energies by 0.07 meV per spin, where those energies span 57 meV per spin.", "All of one atom's couplings add up to: Mn +76.6, Fe +44.5 meV. In such a sum each counts as positive where it favours this order. In the model, parallel spins lie 57 meV per spin above this order, with the structure held.", "In the model this order is stable against every small turn, so no spiral, canting or other order lies lower.", "The remaining notes are on the crystal's structure and ground state.", "The crystal's relaxation moved far from the starting structure."]}, "run_times": {"this_property": ["r²SCAN+U+rVV10 single point, 19 runs (22 atoms, spin-polarised): from 7 s (16 k-points) to 23 s (18 k-points) on 16 vCPUs (Intel Xeon), summing to 4.1 min.", "r²SCAN+U+rVV10 single point, 3 runs (11 atoms, 30 k-points, spin-polarised): 12 to 17 s each on 4 vCPUs (Intel Xeon), summing to 42 s.", "UppASD, classical Heisenberg Monte Carlo temperature scan with the model's ground state and spin waves (6 spins and 52 couplings per cell, supercells of some thousands of spins): 18 s on 16 vCPUs (Intel Xeon).", "Together these used 73 vCPU-minutes."]}}